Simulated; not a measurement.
{"formula": "Cu2IrGa", "space_group": "F-43m", "property": "Bader charges", "method": {"name": "r²SCAN, with Bader's analysis of the density", "program": "our DFT code", "known_error": "In our tests on over 100 crystals, our DFT code's and VASP's mean charges of an element differed by 0.01 e in the median, and by about 0.3 e at most, in perchlorates, where our DFT code's match a calculation with all the electrons."}, "notes": ["A Bader charge is not an oxidation state: in a salt it's usually smaller, and in an alloy it also counts how the atoms share the space.", "Our own script averages the atoms' charges, and gives any maximum of the density on a bond between two like atoms of a non-metal or metalloid to those atoms.", "Electrons between the atoms, as in an electride, count as an atom's unless the density has a maximum there.", "The values leave out spin–orbit coupling."], "caution": "The crystal's structure or ground state is in some doubt; see the notes after the results.", "structure": {"cell": {"a": 5.905}, "sites": [["Cu", "4a", 0, 0, 0], ["Cu", "4c", 0.25, 0.25, 0.25], ["Ir", "4b", 0.5, 0.5, 0.5], ["Ga", "4d", 0.75, 0.75, 0.75]], "relaxed_in": "r²SCAN", "starting_structure": "a calculated one from the Open Quantum Materials Database"}, "values": {"mean_charges_e": {"Cu": 0.18, "Ir": -0.99, "Ga": 0.63}, "mean_basin_volumes_Å3": {"Cu": 10.8, "Ir": 18.8, "Ga": 11.0}}, "ground_state": {"method": "r²SCAN", "program": "our DFT code", "energy_above_hull_meV_per_atom": 64, "magnetic_order": "none"}, "notes_on_the_results": {"notes": ["The remaining notes are on the crystal's structure and ground state.", "Another structure of this formula, one from Alexandria in space group P4/mmm, lies 49 meV per atom below the crystal."]}, "run_times": {"this_property": ["Our DFT code, r²SCAN single point with Bader charges (4 atoms, 16×16×16 k-mesh): 8 s on 4 vCPUs (AMD EPYC)."]}}